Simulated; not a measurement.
{"formula": "Mn6Co5Ru", "space_group": "Immm", "property": "magnetic moments under pressure", "method": {"name": "r²SCAN, from cells of slightly less and more volume with the shape and atoms relaxed, at 0 K", "program": "dft", "known_error": "In our tests of r²SCAN on three strongly magnetic metals, the net moment's fall with pressure was within 12% of the measured one in two of them, but three times too small in YFe₂, and in 29 crystals whose d ln m/d ln V was 1 or more, another meta-GGA found no magnetic order in half, and typically differed by a factor of two in the rest."}, "notes": ["r²SCAN can give V, Cr or Mn moments that are too large, or that the real metal lacks, and may then make it far too soft. In one test, on ten metals in which a third or more of the atoms were of those elements and had at least 1 μB, three bulk moduli were 24 to 43% below the measured ones, and the rest within 18%.", "The remaining notes are on the crystal's structure and ground state.", "r²SCAN puts the magnetic metals Cr, Fe and Co too low in energy beside many of their compounds, so one that has been made can seem unstable, most of all where that element is among its competing phases.", "r²SCAN can give a metal moments that are too large, or that the real one lacks, and can choose the wrong order.", "r²SCAN's large moments on Mn made several metals' volumes over 5% too large in our tests."], "values": {"log_moment_slope_with_log_volume": 0.53, "hydrostatic_bulk_modulus_GPa": 200}, "structure": {"cell": {"a": 4.058, "b": 5.752, "c": 12.173}, "sites": [["Mn", "4g", 0, 0.2405, 0], ["Mn", "8l", 0, 0.2543, 0.3302], ["Co", "2b", 0, 0.5, 0.5], ["Co", "4i", 0, 0, 0.1674], ["Co", "4j", 0.5, 0, 0.335], ["Ru", "2c", 0.5, 0.5, 0]], "relaxed_in": "r²SCAN", "starting_structure": "a calculated one from the Alexandria database"}, "ground_state": {"method": "r²SCAN", "program": "dft", "energy_above_hull_meV_per_atom": 85, "magnetic_order": "ferrimagnetic"}, "notes_on_the_results": {"notes": ["With 2% less and more volume (steps of 0.02 in ln V), and the shape and atoms relaxed, in the same magnetic order, the pressure changes by +4.22 and −3.79 GPa, which is a bulk modulus of 200 GPa. Each 1% of volume changes a by 0.33%, b by 0.34% and c by 0.33%.", "The integral of the spin density's size, which is 2.25 μB per atom, changes by −1.04% when squeezed and by +1.08% when stretched, so d ln m/d ln V is 0.53. The net moment changes by −0.034 and +0.046 μB per formula unit."]}, "run_times": {"this_property": ["r²SCAN relaxation in a fixed cell, 8 runs (12 atoms, 576 k-points, spin-polarised): from 15 s (1 step) to 92 s (3 steps) on 16 vCPUs, summing to 5.2 min."]}}